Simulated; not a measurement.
{"formula": "Sr2ZnO2IBr", "space_group": "I4mm", "property": "effective masses", "method": {"name": "r²SCAN+rVV10 without spin–orbit coupling or phonons, as the bare bands' conductivity masses, averaged over each edge's carriers at 300 K", "program": "The DFT code and BoltzTraP2 26.3.1", "known_error": "In our tests against HSE06 with spin–orbit coupling, r²SCAN's mean masses were 8% off for the electrons of 12 semiconductors and 13% off for the holes of nine, which were mostly too light."}, "notes": ["A carrier's mass is the harmonic mean over directions.", "The distance to the next band is the least at one k-point, among the states within 0.1 eV of the edge.", "Values are capped at 50 mₑ. A heavier mass is only rough, and the interpolation's noise can make it far too light.", "Coordinates of k are in the reciprocal axes of the conventional cell.", "The remaining notes are on the crystal's structure and ground state.", "The gap of an oxide of Zn, Cd, In or tetravalent Sn in r²SCAN+rVV10 is often half the real one."], "caution": "Some of these results are doubtful; see the notes after them.", "values": {"electron_mass_mₑ": 0.41, "electron_masses_by_direction_mₑ": {"in the ab plane": 0.35, "along c": 0.66}, "electron_density_of_states_mass_mₑ": 0.41, "effective_density_of_conduction_states_at_300_K_per_cm3": 6.5e+18, "conduction_bottom_at": "Γ", "distance_to_the_next_conduction_band_eV": 1.29, "hole_mass_mₑ": 0.75, "hole_masses_by_direction_mₑ": {"in the ab plane": 0.5, "along c": "over 50"}, "hole_density_of_states_mass_mₑ": 1.8, "effective_density_of_valence_states_at_300_K_per_cm3": 5.9e+19, "valence_top_at": "zone-boundary point k = (0.5, 0.5, 0.5)", "distance_to_the_next_valence_band_eV": 1.44}, "structure": {"cell": {"a": 4.095, "c": 17.899}, "sites": [["Sr", "2a", 0, 0, 0], ["Sr", "2a", 0, 0, 0.18], ["Zn", "2a", 0, 0, 0.5901], ["O", "4b", 0, 0.5, 0.0883], ["I", "2a", 0, 0, 0.4044], ["Br", "2a", 0, 0, 0.7509]], "relaxed_in": "r²SCAN+rVV10", "starting_structure": "a calculated one from the Open Quantum Materials Database"}, "ground_state": {"method": "r²SCAN+rVV10", "program": "dft", "energy_above_hull_meV_per_atom": 14, "magnetic_order": "none"}, "notes_on_the_results": {"notes": ["Holes, whose edge lies at the zone-boundary point k = (0.5, 0.5, 0.5): 0.50 mₑ in the ab plane and over 100000 along c, with a harmonic mean of 0.75. Their density-of-states mass, with all bands and valleys, is 1.78 mₑ. At the edge's own wavevector, the next band lies 1.50 eV lower. Among the states within 0.1 eV of the edge, that vertical distance falls to about 1.44 eV.", "HSE06 puts the valence top at zone-boundary point k = (0.5, 0.5, 0), so the holes' masses may differ from these."]}, "run_times": {"this_property": ["r²SCAN+rVV10 single point with band energies, 4 runs (7 atoms, 64 k-points): from 9 s (bands at 1 k-point) to 29 s (bands at 103 k-points) on 4 vCPUs (Intel Xeon), summing to 63 s.", "r²SCAN+rVV10 single point with band energies, 3 runs (7 atoms, 64 k-points): from 11 s (bands at 320 k-points) to 13 s (bands at 180 k-points) on 16 vCPUs (Intel Xeon), summing to 36 s.", "BoltzTraP2, band interpolation and Boltzmann transport (7 atoms, 2 bands, 323 irreducible k-points): 11 s on 4 vCPUs (AMD EPYC).", "Together these used 15 vCPU-minutes."]}}